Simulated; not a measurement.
{"molecule": "Ga(SiMe3)Cl2", "what": "The cross section and rate for the ionisation of dichloro(trimethylsilyl)gallium by electrons, with its polarisability, in the gas", "formula": "C3H9Cl2GaSi", "ligands": {"SiMe3": "trimethylsilyl"}, "about": "Each species is calculated as one molecule in vacuum, in its lowest form found. Molecules are chosen to fill series, and some have never been made.", "series": ["The ions of M(SiMe3)Cl2, in the gas", "The ions of GaCl2X, in the gas", "The ions of Ga(SiMe3)X2, in the gas"], "method": {"structure": "The lowest form found of the neutral, a singlet, from starts that the learned potential OrbMol-v2 proposed. It was relaxed in ωB97X-D3(BJ), in PySCF.", "cross_section": "The binary-encounter-Bethe (BEB) model of Kim and Rudd (Phys. Rev. A 50, 3954), a formula with no fitted constant, on the binding and kinetic energies of Hartree–Fock orbitals from PySCF 2.15.1. Those are in def2-TZVP. The level with the largest share (97%) of the orbital that ωB97X-D3(BJ)'s ion lacks is moved to ωB97M-V's vertical ionisation energy, as is any that lies above that, and the others keep Hartree–Fock's energies, which are often too deep. The rates depend strongly on those levels, so they're rougher than the peak. It's the total over all the ions that a collision gives, but leaves out excitation followed by autoionisation. Orbitals of like energies are listed together. Atoms beyond Ne have that basis uncontracted, and SBKJC core potentials, after Huo and Kim (Chem. Phys. Lett. 319, 576). Ionisation from those cores is left out.", "on_G₀W₀'s_levels": "The same sum, on ωB97X-D3(BJ)'s orbitals in that basis, with their binding energies from PySCF's G₀W₀ (density-fitted, by analytic continuation), and with no level moved. Each estimates a band of the photoelectron spectrum, without spin–orbit coupling, though beyond about 20 eV a real band often breaks up into satellites. Levels that DFT puts deeper than 40 eV only keep DFT's energies, and are marked so. A level's make-up is Löwdin's, in the free atoms' orbitals.", "dipole_and_polarisability": "ωB97M-V without its VV10 term, in PySCF, with all electrons in x2c-TZVPPall and diffuse functions. The polarisability is the electronic part alone, from the dipole in small static fields."}, "checks_against_measurements": ["On 13 measured peak cross sections of main-group molecules (etchants, CO2 and halides of Si, Ga, Ge and Sn), BEB on Hartree–Fock's levels is off by a mean of 1.54 Å² (20.6%), and it misses the limits that were set beforehand (20% in values, 50% in their differences, and 85% of those with the right sign). Its mean signed error is -9.8%, and its largest is 3.71 Å². Its differences between related molecules are 38% off, and 10 of the 11 that are clearly not zero have the right sign. On those 13, BEB on G₀W₀'s levels is off by 22.7%, and misses the limits too. On 7 more (alcohols, oxides of nitrogen and C2H2), which are too few to judge, the two are off by 12.5% and 20.6%, or 16.1% and 19.5% with a rough value for SiMe4.", "The rates, and the cross sections away from the peak, aren't checked.", "On 240 measured photoelectron bands up to 20 eV, of 50 small closed-shell molecules with no metal (matched in order), G₀W₀ is off by a mean of 0.24 eV (1.6%) and at most 1.0 eV, which passes the limit of 3% that was set beforehand. On 58 measured first bands of closed shells, many with heavy atoms, G₀W₀ is off by a mean of 0.15 eV (1.3%) and at most 0.5 eV, which passes the limit of 3% that was set beforehand. Radicals' aren't checked.", "On 16 measured polarisabilities (of hydrides, halides, three metallocenes and OsO4), ωB97M-V is off by a mean of 0.31 Å³ (3.6%), which passes the limit of 6% that was set beforehand, as do its trends. It had no case like this one, so this counts as unchecked."], "vertical_ionisation_energy_eV": {"ωB97M-V": 9.63, "PBE0-D3(BJ)": 9.39, "r²SCAN-D4": 9.25, "B2GP-PLYP-D3(BJ)": 9.57, "CCSD(T)": 9.73}, "Hartree–Fock_orbitals_[binding_eV,kinetic_eV,electrons]": [[10.3, 26.7, 2, "moved to the ionisation energy"], [12.0, 24.8, 4], [12.4, 28.2, 4], [12.7, 22.4, 4], [13.4, 26.6, 2], [14.9, 26.7, 2], [15.3, 25.0, 6], [15.8, 24.0, 4], [16.3, 22.0, 2], [18.1, 19.0, 2], [25.6, 33.1, 4], [26.8, 28.4, 2], [28.5, 33.4, 2], [29.0, 25.8, 2], [33.1, 345.6, 10], [124.2, 166.7, 6], [180.2, 88.6, 2], [305.4, 435.9, 6]], "BEB_cross_section_Å²": {"10 eV": 0.0588, "12 eV": 0.4, "15 eV": 2.38, "20 eV": 7.27, "30 eV": 14.0, "50 eV": 19.4, "70 eV": 20.4, "100 eV": 19.7, "200 eV": 15.4, "500 eV": 9.09, "1000 eV": 5.55}, "its_peak": {"eV": 72, "Å²": 20.4}, "BEB_rate_coefficient_for_Maxwellian_electrons_m³_per_s": {"kT = 2 eV": {"value": 3.7e-16, "with_the_methods'_highest_and_lowest_ionisation_energies": [3.6e-16, 4.2e-16]}, "kT = 3 eV": {"value": 3.5e-15, "with_the_methods'_highest_and_lowest_ionisation_energies": [3.4e-15, 3.7e-15]}, "kT = 5 eV": {"value": 2.5e-14, "with_the_methods'_highest_and_lowest_ionisation_energies": [2.5e-14, 2.6e-14]}, "kT = 10 eV": {"value": 1.4e-13, "with_the_methods'_highest_and_lowest_ionisation_energies": [1.4e-13, 1.4e-13]}}, "on_G₀W₀'s_levels": {"G₀W₀_levels_[binding_eV,kinetic_eV,electrons,make-up]": [[9.8, 28.9, 2, "38% Cl 3p, 23% Si 3p"], [11.1, 26.3, 2, "99% Cl 3p"], [11.4, 25.1, 2, "99% Cl 3p"], [11.6, 28.7, 4, "60% C 2p"], [11.9, 23.2, 4, "74% Cl 3p"], [12.6, 28.0, 2, "83% Cl 3p"], [14.1, 27.4, 2, "59% C 2p, 39% H 1s"], [14.4, 26.2, 4, "59% C 2p, 37% H 1s"], [14.6, 24.4, 2, "33% Cl 3p, 31% C 2p"], [14.9, 24.3, 4, "59% C 2p, 33% H 1s"], [15.2, 22.3, 2, "40% C 2p"], [16.6, 20.0, 2, "34% C 2p, 22% Si 3s"], [22.6, 34.1, 4, "52% C 2s, 37% H 1s"], [23.5, 29.3, 2, "48% C 2s, 31% H 1s"], [24.0, 102.6, 2, "66% Cl 3s, 23% Ga 3d"], [24.6, 99.5, 2, "64% Cl 3s, 23% Ga 3d"], [26.9, 267.2, 4, "76% Ga 3d"], [26.9, 352.0, 6, "99% Ga 3d"], [106.2, 165.6, 6, "100% Ga 3p", "DFT's"], [157.0, 87.9, 2, "99% Ga 3s", "DFT's"], [279.5, 435.5, 6, "99% C 1s", "DFT's"]], "BEB_cross_section_Å²": {"10 eV": 0.0235, "12 eV": 0.586, "15 eV": 3.25, "20 eV": 8.86, "30 eV": 16.2, "50 eV": 21.7, "70 eV": 22.6, "100 eV": 21.6, "200 eV": 16.9, "500 eV": 9.97, "1000 eV": 6.1}, "its_peak": {"eV": 69, "Å²": 22.6}, "BEB_rate_coefficient_for_Maxwellian_electrons_m³_per_s": {"kT = 2 eV": 4.9e-16, "kT = 3 eV": 4.4e-15, "kT = 5 eV": 3.1e-14, "kT = 10 eV": 1.6e-13}, "agreement": "Its first level, at 9.83 eV, is 2% above ωB97M-V's vertical ionisation energy. Its peak is 11% above that on Hartree–Fock's levels, and its rate at kT = 3 eV is 27% above theirs."}, "in_ωB97M-V": {"dipole_moment_D": 4.64, "mean_polarisability_Å³": 18.5}, "atoms_in_ωB97X-D3(BJ)_Å": "Ga 0.000 0.000 0.000; C 1.795 -2.344 -1.795; Si 1.055 -0.645 -2.044; C 2.365 0.624 -2.454; C -0.268 -0.689 -3.369; H 1.026 -3.070 -1.489; H 2.578 -2.335 -1.021; H 2.250 -2.703 -2.733; H 3.146 0.661 -1.678; H 1.929 1.632 -2.540; H 2.850 0.378 -3.413; H 0.176 -0.996 -4.330; H -1.064 -1.409 -3.120; H -0.732 0.299 -3.512; Cl -0.064 2.007 0.771; Cl -1.035 -1.368 1.299", "run_times": ["ωB97X-D3(BJ) relaxations of a neutral species, with its vibrations, and its single points in four functionals and with spin–orbit coupling, and its ions at that structure, its Hartree–Fock orbitals and its dipole in small fields, in PySCF (16 atoms): 1,375 s on 8 vCPUs (AMD EPYC).", "ωB97X-D3(BJ) single points of a neutral and its cation, with the neutral's Hartree–Fock orbitals and G0W0 levels, in PySCF (16 atoms): 297 s on 8 vCPUs (AMD EPYC)."]}